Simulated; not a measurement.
{"formula": "Cu9GaAl2", "space_group": "P4/mmm", "property": "Bader charges", "method": {"name": "r²SCAN, with Bader's analysis of the density", "program": "our DFT code", "known_error": "In our tests on over 100 crystals, our DFT code's and VASP's mean charges of an element differed by 0.01 e in the median, and by about 0.3 e at most, in perchlorates, where our DFT code's match a calculation with all the electrons."}, "notes": ["Sites are numbered by element in the order of the structure's list, and are given only where an element's atoms differ by 0.05 e or more.", "A Bader charge is not an oxidation state: in a salt it's usually smaller, and in an alloy it also counts how the atoms share the space.", "Our own script averages the atoms' charges, and gives any maximum of the density on a bond between two like atoms of a non-metal or metalloid to those atoms.", "Electrons between the atoms, as in an electride, count as an atom's unless the density has a maximum there."], "structure": {"cell": {"a": 3.664, "c": 10.815}, "sites": [["Cu", "1a", 0, 0, 0], ["Cu", "2e", 0, 0.5, 0.5], ["Cu", "2g", 0, 0, 0.333], ["Cu", "4i", 0, 0.5, 0.1671], ["Ga", "1c", 0.5, 0.5, 0], ["Al", "2h", 0.5, 0.5, 0.3337]], "relaxed_in": "r²SCAN", "starting_structure": "a calculated one from the Alexandria database"}, "values": {"mean_charges_e": {"Cu": -0.38, "Ga": 0.23, "Al": 1.61}, "charges_of_unlike_sites_e": {"Cu1": -0.08, "Cu2": -0.55, "Cu3": -0.49, "Cu4": -0.32}, "mean_basin_volumes_Å3": {"Cu": 13.1, "Ga": 12.8, "Al": 7.2}}, "ground_state": {"method": "r²SCAN", "program": "our DFT code", "energy_above_hull_meV_per_atom": 9, "magnetic_order": "none"}, "run_times": {"this_property": ["Our DFT code, r²SCAN single point with Bader charges (12 atoms, 588 k-points): 53 s on 4 vCPUs (AMD EPYC)."]}}